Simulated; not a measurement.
{"formula": "KBiHg2Br8", "space_group": "P-1", "property": "one free layer's structure and bands, and the energy to peel it off the crystal", "method": {"name": "r²SCAN+rVV10, with HSE06 for the gap that is marked so", "program": "dft", "known_error": "In our tests its exfoliation energies lay within the wide scatter of measurements for three crystals and 35% under the one measurement for a fourth, the gaps of 11 monolayers were on average a fifth narrower than tunnelling spectra give on a substrate (which itself narrows them), and the ionisation energies of three dichalcogenides were within 0.15 eV of the usual values on a substrate, so that with the narrow gaps their affinities came out 0.4 to 0.6 eV too large, while wide-gap BN's ionisation energy was 1.5 eV too small. Those tests were all without HSE06."}, "notes": ["Here k is in the reciprocal vectors of the layer's cell.", "The layer's other figures leave out spin–orbit coupling.", "The layer was relaxed with about 14 Å of vacuum between its images, keeping its symmetry, and wasn't tested for distortions or unstable vibrations. Its cell is converged to about 0.3% by its stress, with any steps made between relaxations in fixed cells.", "The space group and the ground state are the bulk crystal's, as are the sizes of the errors in the later notes, though their warnings about the method hold for the layer too."], "caution": "Some of these results are doubtful; see the notes after them.", "structure": {"free_layer": {"layer_group_in_its_standard_setting": "p-1", "cell": {"a": 6.78, "b": 9.458, "gamma": 91.33}, "columns": ["element", "x", "y", "height_Å"], "atoms": [["K", 0.0, 0.0, 0.0], ["Bi", 0.0, 0.5, 0.0], ["Hg", 0.4031, 0.743, -1.463], ["Hg", 0.5969, 0.257, 1.463], ["Br", 0.3061, 0.4847, -2.012], ["Br", 0.3816, 0.9992, -1.976], ["Br", 0.8189, 0.7155, -1.574], ["Br", 0.7688, 0.2779, -1.19], ["Br", 0.2313, 0.7221, 1.19], ["Br", 0.1811, 0.2845, 1.574], ["Br", 0.6184, 0.0008, 1.976], ["Br", 0.6939, 0.5153, 2.012]], "relaxed_in": "r²SCAN+rVV10"}, "bulk_crystal": {"cell": {"a": 6.825, "b": 6.983, "c": 9.496, "alpha": 112.24, "beta": 91.09, "gamma": 102.59}, "sites": [["K", "1a", 0, 0, 0], ["Bi", "1b", 0, 0, 0.5], ["Hg", "2i", 0.4771, 0.2274, 0.797], ["Br", "2i", 0.0951, 0.7201, 0.2098], ["Br", "2i", 0.1615, 0.8001, 0.6699], ["Br", "2i", 0.4001, 0.2687, 0.5454], ["Br", "2i", 0.4673, 0.2742, 0.0731]], "relaxed_in": "r²SCAN+rVV10", "starting_structure": "a calculated one from the Alexandria database"}}, "values": {"exfoliation_energy_meV_per_Å2": 12.8, "exfoliation_energy_meV_per_atom": 69, "layer_band_gap_eV": 2.92, "layer_gap_is_direct": null, "layer_least_direct_gap_eV": 2.99, "layer_least_direct_gap_at": "Γ", "layer_band_gap_hse06_eV": 3.57, "layer_band_gap_with_spin_orbit_eV": 2.72, "layer_ionisation_energy_eV": 7.17, "layer_electron_affinity_eV": 4.25, "layer_magnetic_order": "none", "layer_thickness_between_outermost_nuclei_Å": 4.02, "layer_strain_when_freed_percent": {"least": -0.8, "greatest": -0.3}, "layer_spacing_in_the_crystal_Å": 6.27, "shortest_contact_between_layers_Å": 3.15}, "ground_state": {"method": "r²SCAN+rVV10", "program": "dft", "energy_above_hull_meV_per_atom": 49, "magnetic_order": "none"}, "notes_on_the_results": {"notes": ["The layer's gap comes out indirect, with its valence top at k = (0.5, −0.5) and its conduction bottom at Γ, but by under 0.1 eV, too little for the method to settle.", "In HSE06, by the DFT code, at the same positions and without spin–orbit coupling, the layer's gap is 3.57 eV, indirect by 0.10 eV. The crystal's gap in HSE06 is 2.99 eV.", "In the DFT code's r²SCAN+rVV10, the layer's gap is 2.72 eV with spin–orbit coupling and 2.92 eV without.", "The shortest contact between the crystal's layers is Hg–Br, which may be partly a chemical bond, unlike those in the van der Waals crystals of our tests.", "The remaining notes are on the crystal's structure and ground state.", "The crystal's relaxation moved far from the starting structure.", "Spin–orbit coupling narrows the gap in r²SCAN+rVV10 little, if at all. In our tests on such compounds of Pb, Bi or Po, that gap was typically 20 to 30% narrower than HSE06's, which may itself be too wide."]}, "run_times": {"this_property": ["r²SCAN+rVV10 single point, 18 runs (12 atoms, 60 k-points): 4 to 16 s each on 16 vCPUs, summing to 3.2 min.", "r²SCAN+rVV10 single point, 3 runs (12 atoms, cell with vacuum): from 23 s to 26 s (both of those: 12 k-points) on 4 vCPUs (Intel Xeon), summing to 72 s.", "r²SCAN+rVV10 relaxation in a fixed cell, 6 runs (12 atoms, 12 k-points, cell with vacuum): from 16 s to 27 s (both of those: 7 steps) on 16 vCPUs (Intel Xeon), summing to 2.0 min.", "r²SCAN+rVV10 single point with band energies, 4 runs (12 atoms, cell with vacuum): from 17 s (12 k-points, bands at 41 k-points) to 28 s (8 k-points, bands at 42 k-points) on 16 vCPUs (Intel Xeon), summing to 91 s.", "HSE06 single point with band energies (12 atoms, 4 k-points, bands at 1 k-point, cell with vacuum): 29 s on 32 vCPUs (Intel Xeon).", "HSE06 single point with band energies (12 atoms, 24 k-points, bands at 2 k-points): 25 s on 16 vCPUs (Intel Xeon).", "r²SCAN+rVV10+SOC single point with band energies, 2 runs (12 atoms, 9 k-points, cell with vacuum): 33 s (bands at 15 k-points) and 40 s (with a search for the band edges over many further k-points) on 16 vCPUs (Intel Xeon).", "Together these used 2.6 vCPU-hours."]}}